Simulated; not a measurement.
{"formula": "CuAuTe2Se2", "space_group": "P2/c", "property": "orbital make-up of the electronic states", "method": {"name": "r²SCAN, with Löwdin's projections of the states", "program": "our DFT code", "known_error": "In our tests on 61 crystals, our DFT code and VASP agreed within 0.05 eV on a centre and 1 point on a share nine times in ten, but another choice of orbitals often changes a share by 10 to 60% of itself, and typically moves a centre by 0.1 eV, or by 0.3 for an early metal's d and 0.7 for a metal's p."}, "notes": ["Our DFT code projects the states on free atoms' orbitals, made orthogonal by Löwdin's method, and our own script averages over energy, so counts and shares are approximate.", "A shell's centre is the mean energy of the middle 80% of its filled states, over all its element's atoms, and its marks are the means around their 10% and 90% points. Its count includes its share of the bonds, so a formally empty shell has one too.", "Energies are from the Fermi level, and states are counted down to −12 eV, or −17 for Te 5s, Te 5p and Se 4p. A shell may have gaps between its marks, so its centre is a mean and needn't be a level. Weight in a distant band can pull a mark far out, and the centre too.", "Densities of states are of both spins, and are converged to about 5%, except beside narrow peaks and in dips. Those at the Fermi level are averaged over about 0.1 eV, so beside a steep edge they take in its tail.", "The rest of the states lies in shells that aren't named, such as most elements' outer s, or in no orbital, as between the atoms. Most metals' empty p shells aren't projected on, so their neighbours' counts and shares take in part of that weight.", "These states are calculated without spin–orbit coupling, which would split Au 5d, Se 4p and Te 5p.", "The remaining notes are on the crystal's structure and ground state.", "r²SCAN puts Cu's and Ag's filled d levels too high, so such a compound's gap is typically 0.6 to 1.1 eV too narrow, and can close."], "values": {"filled_shells": {"Cu 3d": {"electrons_per_atom": 9.7, "centre_eV": -2.48, "lower_mark_eV": -3.6, "upper_mark_eV": -1.3}, "Au 5d": {"electrons_per_atom": 9.5, "centre_eV": -4.86, "lower_mark_eV": -6.2, "upper_mark_eV": -3.2}, "Te 5s": {"electrons_per_atom": 1.9, "centre_eV": -11.43, "lower_mark_eV": -13.8, "upper_mark_eV": -6.4}, "Te 5p": {"electrons_per_atom": 4.1, "centre_eV": -3.26, "lower_mark_eV": -6.5, "upper_mark_eV": -0.7}, "Se 4p": {"electrons_per_atom": 4.4, "centre_eV": -3.62, "lower_mark_eV": -6.4, "upper_mark_eV": -1.1}}, "states_at_the_fermi_level_per_eV_per_atom": 0.032, "mean_states_per_eV_per_atom_in_ranges_from_the_fermi_level": {"−1.5 to 0 eV": 0.59, "−0.3 to 0 eV": 0.094, "0 to 0.3 eV": 0.11, "0 to 1.5 eV": 0.31}, "shares_at_the_fermi_level_percent": {"Se 4p": 36, "Te 5p": 34, "Cu 3d": 11, "Au 5d": 10, "Te 5s": 2, "the rest": 6}, "states_at_the_fermi_level_per_eV_per_atom_of_its_element": {"Cu 3d": 0.022, "Au 5d": 0.02, "Te 5s": 0.002, "Te 5p": 0.033, "Se 4p": 0.035}}, "structure": {"cell": {"a": 8.359, "b": 4.434, "c": 9.722, "beta": 124.1}, "sites": [["Cu", "2e", 0, -0.0189, 0.25], ["Au", "2b", 0.5, 0.5, 0], ["Te", "4g", 0.1876, 0.4214, 0.6905], ["Se", "4g", 0.2888, 0.1141, 0.521]], "relaxed_in": "r²SCAN", "starting_structure": "a calculated one, made by putting other elements into a structure from the Materials Project or the Crystallography Open Database and relaxing it with the learned potential PET-OMat"}, "ground_state": {"method": "r²SCAN", "program": "our DFT code", "energy_above_hull_meV_per_atom": 51, "magnetic_order": "none"}, "notes_on_the_results": {"notes": ["Within 1.5 eV of the Fermi level the density of states, per eV and atom and averaged over about 0.1 eV, is highest (0.78) at −0.85 eV. Within 1.5 eV of the Fermi level it is lowest (0.025) at −0.05 eV."]}, "run_times": {"this_property": ["Our DFT code, r²SCAN single point with density of states (12 atoms, 200 k-points, 1,080-point k-mesh for the density of states): 68 s on 16 vCPUs (AMD EPYC)."]}}